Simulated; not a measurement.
{"material": "amorphous Al₆₈Mg₃₂ oxynitride with 17% N", "nominal_atomic_percent": {"Al": 30.42, "Mg": 14.32, "N": 9.39, "O": 45.86}, "how_its_cells_were_made": "The learned potential PET-MAD-S 1.6 cooled 6 melts of about 98 atoms (starting temperature 3400 to 4000 K) at 76 to 87 K/ps, with its pressure corrected to DFT's, to 45% of their starting temperature, and then to 300 K in a few ps. VASP, in r²SCAN+rVV10 without spin, then relaxed each glass's atoms and volume at 0 K. Springs kept the hot anions from pairing. So fast a quench leaves more disorder than a real glass has, and the composition may really crystallise or unmix.", "cell": "Number 3 of 6. One cell's values scatter about the glass's.", "atoms_in_the_cell": {"Al": 31, "Mg": 14, "N": 9, "O": 47}, "structure": {"method": "A learned potential's quench, last relaxed in r²SCAN+rVV10 by our DFT code.", "cubic_cell_side_angstrom": 10.67, "positions_angstrom": {"Al": [[1.5, 9.25, 5.23], [7.06, 8.24, 3.01], [8.7, 9.49, 8.15], [9.9, 0.53, 5.69], [6.89, 5.2, 6.03], [9.67, 6.97, 6.32], [9.15, 9.23, 0.65], [5.18, 0.46, 6.84], [2.19, 3.62, 7.28], [5.0, 5.28, 0.07], [4.56, 5.78, 7.98], [10.34, 4.41, 2.09], [10.39, 4.65, 8.04], [1.51, 9.4, 1.79], [4.62, 3.79, 2.87], [2.83, 7.28, 10.33], [4.94, 0.79, 9.96], [2.2, 4.03, 4.05], [4.57, 9.32, 1.19], [3.95, 5.55, 5.43], [7.27, 4.86, 2.67], [5.93, 1.02, 2.2], [10.48, 7.1, 0.18], [0.27, 1.52, 0.65], [9.87, 8.77, 3.73], [3.29, 8.88, 7.69], [7.18, 7.22, 0.74], [7.98, 1.08, 10.57], [2.19, 0.97, 9.14], [2.27, 1.37, 6.02], [7.39, 10.45, 4.59]], "Mg": [[10.46, 3.39, 5.3], [0.92, 6.55, 3.6], [9.71, 1.76, 8.35], [1.78, 6.61, 7.74], [6.23, 8.1, 6.32], [1.58, 4.76, 10.61], [8.7, 1.99, 2.85], [6.2, 2.82, 5.01], [5.57, 8.37, 9.05], [3.03, 1.47, 1.74], [8.88, 3.88, 10.59], [6.41, 3.04, 8.47], [4.67, 10.16, 4.28], [8.34, 6.85, 8.68]], "N": [[3.72, 7.34, 8.7], [8.73, 7.58, 10.59], [6.35, 8.94, 4.49], [0.98, 0.16, 5.78], [5.38, 6.26, 6.37], [4.39, 0.04, 2.35], [1.83, 3.09, 5.55], [8.6, 3.9, 1.91], [1.08, 8.77, 3.49]], "O": [[4.46, 4.11, 4.58], [6.42, 0.84, 5.63], [2.95, 8.52, 1.0], [8.53, 10.21, 9.88], [6.12, 8.5, 1.51], [1.2, 6.82, 9.78], [4.98, 9.76, 10.21], [8.17, 6.16, 6.73], [5.6, 4.72, 1.68], [9.06, 9.89, 4.84], [2.51, 10.03, 8.67], [1.36, 0.5, 1.59], [3.83, 0.61, 5.66], [7.38, 0.53, 3.01], [5.49, 1.28, 8.37], [6.59, 3.64, 6.73], [7.4, 6.59, 2.4], [0.4, 3.31, 0.84], [9.9, 7.24, 4.61], [6.3, 1.25, 0.45], [0.29, 5.97, 1.49], [5.76, 2.51, 3.05], [0.2, 8.83, 0.74], [5.13, 4.49, 9.15], [3.16, 5.1, 7.04], [9.07, 0.3, 7.28], [3.38, 1.48, 10.42], [2.3, 8.19, 6.37], [9.41, 1.89, 4.65], [9.28, 1.06, 1.12], [8.16, 2.44, 9.49], [8.7, 8.9, 2.4], [6.06, 6.63, 10.23], [3.32, 5.69, 0.33], [9.39, 5.23, 9.33], [2.6, 1.96, 7.74], [9.75, 8.17, 7.62], [9.99, 3.22, 7.18], [2.61, 5.8, 4.29], [0.24, 5.82, 6.82], [2.96, 3.3, 2.55], [1.35, 4.28, 8.7], [0.52, 1.3, 9.61], [7.15, 4.61, 4.37], [0.44, 4.43, 3.65], [4.91, 9.41, 7.19], [7.23, 8.5, 8.05]]}}, "density": {"method": "The volume that VASP's r²SCAN+rVV10 gave after the learned potential's quench.", "known_error": "It was 4% from the measured density (root mean square) in 45 oxide glasses and dense films.", "g_per_cm3": 2.81}, "thermal_conductivity": {"method": "Calculated by the harmonic theory of Allen and Feldman, in r²SCAN+rVV10 without spin, by our plane-wave PAW DFT code. That relaxed the cell's atoms again at its volume, to 0.003 eV/Å, and found its force constants by perturbation theory, at 500 eV and Γ. They were interpolated to 4×4×4 wavevectors, with the long-ranged forces of the Born charges. A mode's diffusivity sums its couplings to the others by the heat flux, and we gave that sum's delta function a Gaussian's standard deviation of 1.4 meV, which is four spacings of the lower half of the modes. The modes have Bose–Einstein statistics, and the structure is frozen at every temperature. Anharmonicity, the long free paths of sound waves, any electrons' heat and a film's interfaces are left out.", "known_error": "It usually reads low, and it failed its check on films. For about 55 bulk oxide glasses at room temperature, it gave a median 0.8 of the measured value, and 0.65 to 1.1 for eight in ten. About a quarter of those were measured as diffusivities, which we multiplied by our own heat capacities. For 19 oxide and nitride films the median was 0.8 too, but that range was 0.5 to 1.6, and it predicted the changes between one laboratory's films no better than assuming none. In–Zn and In–Ga–Zn oxides read 0.45 to 0.75, and no oxide of Hf or Zr could be checked. Other temperatures are nearly unchecked, and the cold values can be much lower still, as Si₃N₄'s was at 100 K.", "at_300_k_w_per_m_k": 1.37, "along_x_y_and_z_at_300_k_w_per_m_k": [1.38, 1.31, 1.42], "by_temperature_w_per_m_k": {"100 K": 0.573, "150 K": 0.883, "200 K": 1.1, "250 K": 1.26, "300 K": 1.37, "400 K": 1.51, "500 K": 1.59, "600 K": 1.64}}, "dielectric_response": {"method": "Perturbation theory in r²SCAN+rVV10 by our DFT code, on a shifted 2×2×2 mesh, with the ions' part from the harmonic modes at Γ. One soft mode can dominate that part in a cell.", "known_error": "These weren't themselves checked against measurements. In 356 oxide cells both constants were a median 2% above those of a method in VASP, whose static constant erred by about 25% against measured oxides. That one was 1.6 to 1.8 times too high for five of nine films with much La or Zr, and only 0.4 to 0.6 of the four highest measured constants, those of Nb₂O₅, SrTa₂O₆, LaLuO₃ and a bismuth borate.", "electronic_dielectric_constant": 2.92, "static_dielectric_constant": 8.16, "mean_born_charges_e": {"Al": 2.53, "Mg": 1.96, "N": -2.08, "O": -1.86}}, "run_times": ["r²SCAN+rVV10 relaxation, perturbation theory with a field and Allen–Feldman sums in our DFT code (101 atoms): 383 s on 16 vCPUs (AMD EPYC)."]}